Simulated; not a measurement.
{"formula": "ZnAl2O4", "space_group": "Fd-3m", "property": "the optical frequencies, with the atoms that move in each", "method": {"name": "lattice dynamics at Γ, starting from the crystal as relaxed in revPBE+D3", "program": "our DFT code", "run_in": "revPBE+D3", "as_run": ["Our DFT code calculated the vibrations at Γ by perturbation theory in revPBE+D3, for the relaxed crystal."], "in_general": "The harmonic frequencies at the zone centre of the primitive cell are calculated in the ground state's own method and magnetic order, for a metal or an insulator. They leave out the longitudinal shift, anharmonicity and the rest of the zone, so they can't show that a crystal is stable. Against 15 or more crystals' measurements, r²SCAN's and HSE06's highest frequency was typically 2 or 3% off, more if soft. Our DFT code gives the force constants, or VASP the forces on displaced atoms, from which our own scripts take them. The scripts impose the crystal's symmetry and the acoustic sum rule, and find the modes."}, "notes": ["Our DFT code calculated the vibrations at Γ by perturbation theory in revPBE+D3, for the relaxed crystal."], "structure": {"origin_choice": 2, "cell": {"a": 8.115}, "sites": [["Zn", "8a", 0.125, 0.125, 0.125], ["Al", "16d", 0.5, 0.5, 0.5], ["O", "32e", 0.264, 0.264, 0.264]], "relaxed_in": "revPBE+D3", "starting_structure": "a measured one from the Crystallography Open Database"}, "values": {"lowest_optical_vibration_at_Γ_in_cm⁻¹": 190, "highest_vibration_at_Γ_without_the_longitudinal_shift_in_cm⁻¹": 762}, "notes_on_the_results": {"notes": ["Optical vibrations at Γ in cm⁻¹, each with the element that has the largest share of its kinetic energy: 190 (×3, 94% Zn), 211 (×3, 55% Zn), 245 (×3, 78% Al), 353 (×3, 100% O), 384 (×2, 99% Al), 410 (×2, 100% O), 464 (×3, 78% O), 475 (×3, 61% Al), 498 (×3, 95% O), 536 (×3, 50% O), 590 (×2, 99% O), 644 (×3, 99% O), 648 (×3, 57% O), 655 (98% Al), 753 (98% O), 762 (100% O). In a polar crystal these are the transverse frequencies.", "Each element's frequency in cm⁻¹, if one of its atoms moved in every primitive cell, all in step, with the other atoms held, as a root mean square over sites and directions: Zn 224, Al 445 and O 519. The root mean square of all the frequencies at Γ, with the three acoustic ones as zero, is 466 cm⁻¹."]}, "run_times": {"this_calculation": ["Our DFT code, revPBE+D3 DFPT Γ-point phonons with their ground state (14 atoms, 4×4×4 k-mesh): 28 s on 4 vCPUs (AMD EPYC)."]}}